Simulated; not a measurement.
{"formula": "Pt3BiSbSe2", "space_group": "C2/m", "property": "electric field gradients and quadrupole couplings", "method": {"name": "r²SCAN", "program": "dft", "known_error": "In our tests on 74 crystals, 83 quadrupole couplings of various elements lay typically 10% from the measured ones, and within 25% four times in five, though small ones can be far off."}, "notes": ["The gradients are for atoms at rest. Vzz is the tensor's principal value of largest size. A coupling is the size of eQVzz/h, for the isotope's tabulated quadrupole moment Q (Stone, IAEA, INDC(NDS)-0833, 2021, and for Bi arXiv:2503.19488). A site's number counts its element's sites in the structure's order. The gradients are calculated with harder PAW data than usual, which can change the gradients at elements other than Bi by about a tenth.", "Spin–orbit coupling is left out, which can move the gradients at and beside Pt, Bi and Sb. In our tests it moved some heavy elements' by next to nothing, and Bi's in Bi₂Se₃ by over half."], "caution": "Some of these results are doubtful; see the notes after them.", "structure": {"cell": {"a": 12.011, "b": 8.577, "c": 8.381, "beta": 134.17}, "sites": [["Pt", "4e", 0.25, 0.25, 0], ["Pt", "4g", 0, 0.2001, 0], ["Pt", "4i", 0.45, 0, 0.6457], ["Bi", "4i", 0.3086, 0, 0.815], ["Sb", "4i", 0.2452, 0, 0.2089], ["Se", "8j", 0.032, 0.2143, 0.3246]], "relaxed_in": "r²SCAN", "starting_structure": "a calculated one, made by putting other elements into a structure from the Materials Project or the Crystallography Open Database and relaxing it with the learned potential PET-OMat"}, "values": {"sites": {"Pt1": {"Vzz_1e21_V_per_m2": null}, "Pt2": {"Vzz_1e21_V_per_m2": null}, "Pt3": {"Vzz_1e21_V_per_m2": null}, "Bi": {"Vzz_1e21_V_per_m2": 18.2, "asymmetry": 0.89, "Vzz_axis": "at 88° to its shortest bond (to Pt)", "isotope": "209Bi", "quadrupole_coupling_size_MHz": 186, "highest_NQR_line_MHz": 28.9}, "Sb": {"Vzz_1e21_V_per_m2": -6.59, "asymmetry": 0.05, "isotope": "121Sb", "quadrupole_coupling_size_MHz": 86.6, "highest_NQR_line_MHz": 26.0}, "Se": {"Vzz_1e21_V_per_m2": 3.84, "asymmetry": 0.96}}}, "ground_state": {"method": "r²SCAN", "program": "dft", "energy_above_hull_meV_per_atom": 48, "magnetic_order": "none"}, "notes_on_the_results": {"notes": ["In 10²¹ V/m², Vzz comes out as −18.7 (asymmetry 0.51) at Pt1, −21.6 (asymmetry 0.49) at Pt2 and −26.1 (asymmetry 0.15) at Pt3. That isn't given as a value, since it's what is left of large parts that cancel, on which our codes have disagreed.", "At Bi, a coarser mesh of k-points changes the gradient by 7%.", "By Löwdin's projections, Bi's p orbital along the axis of Vzz holds 0.90 electrons, and the two across it 0.99 each on average. These counts move charge from anions to cations, so they compare only between sites with like neighbours, and to about 0.03 electron. In our tests an imbalance of under 0.2 electron followed the gradient poorly.", "At Sb and Se, a coarser mesh of k-points may change the gradient by up to a quarter, or by 0.04 × 10²¹ V/m² where it is small.", "Where the asymmetry is near 1, Vzz's sign and axis say little."]}, "run_times": {"this_property": ["r²SCAN single point with electric field gradients, 2 runs (14 atoms, 800 eV cutoff): 51 s (288 k-points) and 75 s (648 k-points) on 16 vCPUs.", "r²SCAN single point (14 atoms, 288 k-points): 24 s on 16 vCPUs (AMD EPYC).", "Together these used 40 vCPU-minutes."]}}